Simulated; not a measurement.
{"material": "amorphous SiO₂/largely crystalline HfO₂ with an oxide layer of 75% Ta and 25% In", "family": "dipole layers between amorphous silica and largely crystalline hafnia", "design": {"dopant": "In", "codopant": "Ta", "share": 75}, "added_cations_1e14_per_cm2": {"In": 1.81, "Ta": 5.44}, "method": "Learned potentials made this structure. NEP89 quenched the two films, and PET-MAD relaxed them, and then, with every mass set to 25 u, melted the middle of the stack at 5000 K, held it at 3200 K for 4.5 ps, cooled it to 1400 K in 9 ps and then to 100 K, and relaxed it. r²SCAN at 500 eV (PAW, Γ point, dipole correction) then relaxed it for up to 12 steps, towards 0.12 eV/Å. Atoms tagged 0 stayed where the potentials put them, and those tagged 2 moved as one body. The undoped stacks' and crystalline oxides' values were calculated beforehand in the DFT code, with the same PAW files. A threshold shift is the vacuum step of a blank, which is the same stack with a layer of HfO₂, less this stack's.", "check_against_measurements": "This method missed its check: for six elements, differences between mean shifts were 0.32 V off, where 0.25 was allowed and predicting no change gives 0.44. That supports a large change's direction, and not its size. The other quantities are unchecked. No measured shift was compared for In.", "limits": "There is no silicon channel, gate metal or fixed charge, and the layer was put at the interface by hand. The potentials have no explicit long-range electrostatics. PET-MAD's energies favour large dipoles more than r²SCAN's do, so it probably exaggerates differences between layers. The slab's free faces can set its gap. The melt's height is fixed by an assumed volume for each oxide, which the added thickness mostly repeats.", "note": "This is one small glass. Its step scatters from glass to glass by 0.6 to 1.2 V, depending on the layer, so only the mean of many is a prediction. A state's shares are as the DFT code divides it among the atoms, and another division would give other shares.", "zero_of_the_shifts": "The blank only adds HfO₂ to HfO₂, which should shift nothing, yet its vacuum step lies 0.26 ± 0.05 V from that of the stack with no layer, for an unknown cause. So the zero of these shifts is unsure by about that much, and those from the blank were mostly more negative than the measured ones. This layer's mean shift is negative from the blank and positive from the stack with no layer, so the calculation doesn't show which way it moves a threshold.", "threshold_shift_of_all_cells_V": {"mean": -0.148, "standard_error": 0.063, "cells": 125, "mean_from_the_stack_with_no_layer": 0.108}, "r2SCAN": {"vacuum_step_hafnia_less_silica_eV": -1.466, "slab_gap_eV": 3.615, "highest_filled_state_shares": {"Si": 0.0, "O": 0.96, "Hf": 0.02, "Ta": 0.01, "In": 0.0}, "lowest_empty_state_shares": {"Si": 0.04, "O": 0.52, "Hf": 0.05, "Ta": 0.03, "In": 0.36}, "threshold_shift_V": 0.225, "largest_force_left_eV_per_angstrom": 0.062, "dopants": {"In": {"effective_coordination_number": 3.85, "oxygen_bond_angstrom": 2.086, "share_of_its_oxygens_on_Si": 0.62, "share_of_its_oxygens_on_Hf": 0.62}, "Ta": {"effective_coordination_number": 5.47, "oxygen_bond_angstrom": 1.968, "share_of_its_oxygens_on_Si": 0.08, "share_of_its_oxygens_on_Hf": 0.73}}, "Si_O_Si_bridges": 43, "oxygens_on_one_Si": 10, "O_O_bonds": 0}, "structure_from_the_learned_potentials": {"cell_angstrom": [10.5, 10.5, 30.0], "elements": "Si Si O O O O Si Si O Si Si Si O O Si O O O O O Si Si Si O Si Si O O Si Si O Si O O O O O Si Si O O O O O O O O O O O Si O Si O O O Si O O O Si O O O O O O O O Si Si O O O O O Hf Hf Hf O O O Hf O O O O O Hf O Hf O Hf O O O O Hf O O Hf O Hf Hf Hf O O Hf Hf O Hf O O O O O Hf O O O O O Hf Hf Hf O Hf O Hf O O O O O O Hf O O O O O Hf O Hf O Ta Ta O Ta O O O In Ta O Ta O O O O O O O O Ta In O O O O", "tags": "11101110100010000010101010011111000100001110011001001010010111100110010111211111121212222121212112221222111211222212111221212112221111222222112111111111111111111111111111", "positions_angstrom": [[4.131, 2.021, 13.925], [8.25, 0.96, 9.54], [2.085, 5.742, 9.821], [2.651, 1.291, 7.484], [3.248, 1.37, 12.733], [9.721, 8.916, 12.786], [2.098, 0.242, 12.564], [8.625, 1.405, 6.374], [9.888, 6.231, 13.07], [2.862, 2.906, 7.414], [1.826, 6.92, 8.767], [10.411, 3.842, 6.325], [2.709, 5.833, 13.734], [6.499, 3.457, 7.648], [7.624, 4.631, 7.692], [4.256, 3.054, 6.493], [7.015, 5.874, 6.868], [8.949, 10.359, 5.952], [7.585, 7.562, 13.296], [7.37, 8.236, 5.826], [9.556, 10.498, 12.306], [3.783, 0.12, 7.522], [3.413, 4.809, 9.974], [3.461, 9.398, 6.49], [9.17, 7.602, 13.612], [7.291, 8.768, 9.032], [8.755, 1.414, 8.018], [9.069, 3.884, 14.1], [9.964, 4.609, 12.874], [7.947, 3.965, 10.578], [8.401, 0.708, 13.18], [5.385, 7.048, 10.703], [2.096, 7.242, 5.621], [6.136, 8.044, 8.142], [7.091, 1.838, 5.888], [8.364, 5.252, 16.622], [9.135, 4.276, 7.238], [0.604, 6.722, 6.108], [6.324, 7.329, 6.679], [3.176, 3.6, 8.873], [2.375, 9.722, 13.8], [2.421, 10.04, 11.188], [7.833, 2.383, 10.175], [7.843, 4.937, 9.256], [9.776, 2.42, 5.743], [6.85, 7.818, 10.362], [1.674, 8.327, 9.532], [1.421, 3.504, 6.908], [3.222, 7.095, 7.944], [9.343, 4.204, 11.42], [3.409, 7.758, 6.466], [8.639, 8.682, 8.073], [6.158, 6.926, 13.662], [4.869, 7.239, 5.957], [4.153, 8.101, 10.658], [10.0, 7.893, 5.844], [8.78, 8.806, 6.425], [0.539, 0.683, 12.539], [7.026, 10.352, 9.28], [6.758, 4.281, 11.601], [2.599, 4.421, 12.938], [5.432, 6.62, 12.269], [1.004, 4.073, 12.892], [5.224, 0.85, 7.297], [3.758, 9.966, 8.982], [3.282, 4.243, 11.489], [4.802, 5.707, 9.89], [0.204, 5.249, 5.488], [0.657, 6.54, 7.726], [3.021, 9.081, 10.087], [5.748, 2.313, 6.776], [9.2, 0.209, 10.679], [9.913, 9.464, 20.633], [6.184, 2.612, 20.837], [7.816, 2.556, 24.507], [6.16, 4.266, 18.661], [4.731, 1.925, 17.017], [9.749, 3.677, 16.451], [5.975, 7.926, 20.076], [1.512, 7.488, 15.268], [3.45, 9.207, 16.538], [2.566, 6.061, 24.5], [9.963, 0.921, 20.435], [10.258, 2.559, 24.45], [0.606, 2.291, 17.27], [7.818, 6.055, 24.502], [2.56, 9.56, 24.504], [10.212, 7.812, 22.493], [8.963, 7.808, 24.079], [2.338, 6.608, 17.445], [6.376, 9.556, 22.979], [8.782, 2.706, 20.78], [8.964, 0.805, 24.082], [0.697, 6.011, 20.854], [7.489, 4.303, 22.69], [6.228, 3.107, 16.189], [6.154, 9.729, 20.848], [3.71, 0.808, 24.08], [4.962, 0.806, 22.495], [7.491, 0.804, 22.693], [7.492, 2.618, 19.17], [4.962, 7.806, 22.493], [3.71, 7.809, 24.076], [3.712, 4.308, 24.081], [2.03, 2.477, 18.841], [0.912, 0.652, 19.08], [3.367, 9.998, 20.411], [1.126, 6.061, 22.973], [8.756, 7.376, 17.134], [5.986, 6.061, 20.859], [6.376, 6.055, 22.978], [7.49, 7.808, 22.691], [4.962, 4.307, 22.496], [10.213, 0.808, 22.494], [3.862, 1.308, 15.34], [10.259, 6.06, 24.447], [9.568, 7.518, 20.364], [3.439, 0.78, 18.314], [9.045, 9.401, 17.285], [2.24, 7.812, 22.685], [2.241, 0.811, 22.688], [6.669, 7.202, 16.998], [6.375, 2.554, 22.98], [6.218, 5.082, 16.641], [1.124, 9.561, 22.974], [3.457, 5.59, 19.846], [4.789, 0.925, 20.322], [10.254, 9.561, 24.449], [1.127, 2.56, 22.976], [2.565, 2.56, 24.505], [8.751, 5.595, 20.633], [8.81, 1.056, 18.77], [1.913, 8.065, 19.69], [8.904, 1.796, 16.198], [5.001, 9.556, 24.447], [8.963, 4.305, 24.077], [5.007, 2.556, 24.453], [5.009, 6.06, 24.453], [7.811, 9.557, 24.512], [2.241, 4.31, 22.69], [3.439, 3.246, 17.618], [4.939, 4.343, 20.346], [10.213, 4.306, 22.491], [5.406, 8.685, 16.409], [9.14, 3.756, 18.538], [2.451, 5.795, 15.654], [10.189, 0.4, 17.309], [0.83, 2.593, 20.773], [2.866, 9.393, 18.686], [3.64, 2.645, 20.287], [5.942, 1.35, 18.643], [3.514, 3.529, 13.972], [6.956, 3.78, 13.515], [1.842, 6.213, 19.171], [7.8, 7.816, 19.373], [1.784, 9.279, 15.521], [0.319, 10.498, 15.482], [1.063, 4.389, 18.989], [9.275, 7.66, 15.236], [1.001, 4.641, 15.886], [1.248, 9.483, 17.473], [4.688, 8.481, 18.568], [10.22, 6.921, 18.526], [5.79, 2.04, 13.705], [9.974, 4.256, 20.325], [7.446, 0.981, 14.93], [4.277, 5.544, 16.184], [6.191, 10.444, 16.158], [5.327, 7.945, 14.604], [6.386, 5.511, 14.506]]}, "structure_after_r2SCAN": {"cell_angstrom": [10.5, 10.5, 30.0], "elements": "Si Si O O O O Si Si O Si Si Si O O Si O O O O O Si Si Si O Si Si O O Si Si O Si O O O O O Si Si O O O O O O O O O O O Si O Si O O O Si O O O Si O O O O O O O O Si Si O O O O O Hf Hf Hf O O O Hf O O O O O Hf O Hf O Hf O O O O Hf O O Hf O Hf Hf Hf O O Hf Hf O Hf O O O O O Hf O O O O O Hf Hf Hf O Hf O Hf O O O O O O Hf O O O O O Hf O Hf O Ta Ta O Ta O O O In Ta O Ta O O O O O O O O Ta In O O O O", "tags": "11101110100010000010101010011111000100001110011001001010010111100110010111211111121212222121212112221222111211222212111221212112221111222222112111111111111111111111111111", "positions_angstrom": [[4.148, 2.174, 13.753], [8.227, 0.99, 9.517], [2.086, 5.744, 9.812], [2.651, 1.291, 7.484], [3.267, 1.584, 12.528], [9.881, 9.05, 12.632], [2.115, 0.45, 12.425], [8.625, 1.405, 6.374], [9.924, 6.376, 12.931], [2.862, 2.906, 7.414], [1.826, 6.92, 8.767], [10.411, 3.842, 6.325], [2.723, 6.005, 13.564], [6.499, 3.457, 7.648], [7.624, 4.631, 7.692], [4.256, 3.054, 6.493], [7.015, 5.874, 6.868], [8.949, 10.359, 5.952], [7.659, 7.776, 13.079], [7.37, 8.236, 5.826], [9.63, 10.619, 12.174], [3.783, 0.12, 7.522], [3.432, 4.832, 9.928], [3.461, 9.398, 6.49], [9.237, 7.773, 13.429], [7.291, 8.768, 9.032], [8.755, 1.414, 8.018], [9.075, 4.118, 14.055], [9.985, 4.749, 12.787], [7.937, 3.981, 10.592], [8.436, 0.761, 13.038], [5.379, 7.072, 10.636], [2.096, 7.242, 5.621], [6.136, 8.044, 8.142], [7.091, 1.838, 5.888], [8.297, 5.651, 16.471], [9.135, 4.276, 7.238], [0.604, 6.722, 6.108], [6.324, 7.329, 6.679], [3.176, 3.6, 8.873], [2.387, 10.025, 13.724], [2.413, 10.086, 11.144], [7.802, 2.403, 10.173], [7.843, 4.937, 9.256], [9.776, 2.42, 5.743], [6.856, 7.828, 10.342], [1.657, 8.33, 9.524], [1.421, 3.504, 6.908], [3.222, 7.095, 7.944], [9.363, 4.252, 11.371], [3.409, 7.758, 6.466], [8.639, 8.682, 8.073], [6.224, 7.187, 13.504], [4.869, 7.239, 5.957], [4.128, 8.101, 10.628], [10.0, 7.893, 5.844], [8.78, 8.806, 6.425], [0.564, 0.903, 12.376], [7.026, 10.352, 9.28], [6.784, 4.323, 11.643], [2.617, 4.553, 12.855], [5.455, 6.68, 12.202], [1.022, 4.2, 12.829], [5.224, 0.85, 7.297], [3.758, 9.966, 8.982], [3.323, 4.286, 11.439], [4.816, 5.729, 9.824], [0.204, 5.249, 5.488], [0.657, 6.54, 7.726], [3.0, 9.09, 10.071], [5.748, 2.313, 6.776], [9.258, 0.259, 10.568], [10.103, 9.894, 20.469], [6.009, 3.011, 20.618], [7.575, 2.994, 24.284], [6.046, 4.628, 18.451], [4.624, 2.321, 16.777], [9.648, 4.044, 16.186], [5.88, 8.375, 19.87], [1.471, 7.758, 14.966], [3.309, 9.495, 16.356], [2.325, 6.499, 24.277], [9.886, 1.351, 20.206], [10.017, 2.997, 24.227], [0.484, 2.68, 16.975], [7.577, 6.493, 24.279], [2.319, 9.998, 24.281], [9.971, 8.25, 22.27], [8.722, 8.246, 23.856], [2.182, 6.963, 17.223], [6.135, 9.994, 22.756], [8.619, 3.109, 20.588], [8.723, 1.243, 23.859], [0.548, 6.422, 20.634], [7.248, 4.741, 22.467], [6.1, 3.552, 15.916], [5.953, 10.183, 20.631], [3.469, 1.245, 23.857], [4.721, 1.244, 22.272], [7.25, 1.242, 22.47], [7.372, 2.968, 18.969], [4.722, 8.243, 22.27], [3.469, 8.247, 23.854], [3.471, 4.746, 23.858], [1.894, 2.921, 18.546], [0.79, 1.122, 18.799], [3.178, 10.452, 20.189], [0.886, 6.499, 22.75], [8.688, 7.749, 16.918], [5.814, 6.501, 20.617], [6.135, 6.493, 22.755], [7.249, 8.245, 22.468], [4.721, 4.744, 22.274], [9.972, 1.245, 22.271], [3.81, 1.501, 15.172], [10.018, 6.498, 24.224], [9.498, 7.991, 20.151], [3.323, 1.184, 18.063], [8.9, 9.797, 16.982], [1.999, 8.249, 22.462], [2.0, 1.248, 22.465], [6.599, 7.593, 16.906], [6.134, 2.991, 22.757], [6.15, 5.513, 16.522], [0.883, 9.998, 22.751], [3.316, 5.938, 19.577], [4.617, 1.351, 20.079], [10.013, 9.998, 24.226], [0.886, 2.997, 22.753], [2.324, 2.998, 24.282], [8.613, 6.052, 20.348], [8.676, 1.382, 18.602], [1.847, 8.437, 19.473], [8.759, 2.096, 16.017], [4.76, 9.994, 24.224], [8.722, 4.742, 23.854], [4.766, 2.994, 24.23], [4.768, 6.498, 24.23], [7.57, 9.994, 24.289], [2.0, 4.747, 22.467], [3.282, 3.649, 17.267], [4.809, 4.755, 20.128], [9.972, 4.743, 22.268], [5.26, 8.961, 16.193], [8.986, 4.092, 18.327], [2.389, 6.131, 15.46], [10.063, 0.791, 17.072], [0.674, 3.02, 20.553], [2.755, 9.787, 18.475], [3.492, 3.085, 19.978], [5.804, 1.758, 18.405], [3.578, 3.702, 13.881], [6.84, 3.983, 13.612], [1.703, 6.602, 18.949], [7.739, 8.365, 19.258], [1.641, 9.559, 15.358], [0.223, 10.834, 15.263], [0.88, 4.793, 18.749], [9.314, 7.93, 15.049], [0.897, 5.016, 15.688], [1.111, 9.848, 17.291], [4.581, 8.885, 18.386], [10.129, 7.372, 18.311], [5.798, 2.141, 13.581], [9.789, 4.669, 20.092], [7.459, 1.011, 14.753], [4.257, 6.109, 16.036], [6.106, 10.681, 16.017], [5.425, 8.298, 14.365], [6.44, 5.844, 14.431]]}, "run_times": ["melt and quench of 2 cells with the learned potential PET-MAD, 64 runs (170 atoms): 2,376 to 5,275 s each on 4 vCPUs (AMD EPYC, Intel Xeon).", "r²SCAN relaxation, 128 runs (170 atoms): 103 to 959 s each on 16 vCPUs (AMD EPYC, Intel Xeon).", "HSE06 single point, 4 runs (170 atoms): 453 to 756 s each on 16 vCPUs (AMD EPYC, Intel Xeon)."]}